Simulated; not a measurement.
{"formula": "PbSe", "space_group": "Fm-3m", "property": "the formation energy and the cohesive energy", "method": {"name": "the RPA on formation and cohesion, starting from the crystal as relaxed in r²SCAN+rVV10", "program": "VASP 6.6.1", "as_run": ["VASP calculated the energy by the RPA, with exact exchange, on r²SCAN's orbitals, for the structure that r²SCAN+rVV10 relaxed, and moved no atom."], "by_quantity": ["formation energy, cohesive energy: RPA"], "in_general": "Exact exchange plus correlation in the random-phase approximation (RPA), on r²SCAN's orbitals, for the relaxed crystal, its elements and most free atoms, without vibrations. It takes metals and magnets. In our tests it missed 41 measured formation enthalpies by 0.05 eV per atom on average, and r²SCAN by 0.07. Twelve light insulators' cohesive energies were 0.1 to 0.4 eV per atom below the measurements in Goldzak et al. (2022). VASP gives the exchange and correlation energies. In a second check, our DFT code repeats them for the crystal and most elements, but no free atom. Our own scripts combine and extrapolate runs with several cutoffs, k-meshes, boxes and frozen cores.", "caveats": ["The error is judged from the changes with the k-mesh and from tests against a second program. The cohesive energy's error also has an allowance for the free atoms, which is largest, and partly a guess, for an open d shell. Both errors leave out the RPA's own error.", "The RPA's orbitals, r²SCAN's and not PBEsol's, were chosen here partly because they matched measured energies and volumes slightly better, in tests that may have included this crystal."]}, "notes": ["VASP calculated the energy by the RPA, with exact exchange, on r²SCAN's orbitals, for the structure that r²SCAN+rVV10 relaxed, and moved no atom.", "The error is judged from the changes with the k-mesh and from tests against a second program. The cohesive energy's error also has an allowance for the free atoms, which is largest, and partly a guess, for an open d shell. Both errors leave out the RPA's own error. Between two forms of one formula the elements cancel, which usually leaves an error of 0.01 to 0.025 eV per atom. The calculations went as far as 216 k-points for PbSe."], "structure": {"cell": {"a": 6.14}, "sites": [["Pb", "4a", 0, 0, 0], ["Se", "4b", 0.5, 0.5, 0.5]], "relaxed_in": "r²SCAN+rVV10", "starting_structure": "a measured one from the Crystallography Open Database"}, "values": {"formation_energy_by_the_RPA_in_eV_per_atom": -0.63, "cohesive_energy_by_the_RPA_in_eV_per_atom": 3.32}, "notes_on_the_results": {"notes": ["Formation energy by the RPA: −0.63 ± 0.03 eV per atom, from fcc Pb (space group Fm-3m) and trigonal Se (space group P3_121), whose energies were found beforehand. Solid Pb and Se are as r²SCAN+rVV10 relaxed them.", "r²SCAN+rVV10 itself gives a formation energy of −0.669 eV per atom.", "Cohesive energy by the RPA: 3.32 ± 0.06 eV per atom, from free atoms, without zero-point motion. For comparison, it gives 3.00 for fcc Pb and 2.37 for trigonal Se, in eV per atom.", "r²SCAN+rVV10 itself gives a cohesive energy of 3.57 eV per atom. On the same structure as the RPA, exact exchange alone gives 1.3 eV per atom. All of these leave out spin–orbit coupling, which lowers a free atom of Pb, whose shell is open. That alone would make a measured cohesive energy lower, by up to about 0.78 eV per atom."], "on_the_method": {"uncertainty_of_the_calculation": {"formation energy": "0.03 eV per atom", "cohesive energy": "0.06 eV per atom"}}}, "run_times": {"this_calculation": ["Choice of k-meshes: 1 s on 4 vCPUs (AMD EPYC).", "VASP, r²SCAN ground state (2 atoms, 18×18×18 k-mesh): 40 s on 16 vCPUs (AMD EPYC).", "VASP, RPA@r²SCAN total energy with its ground state (2 atoms, 32 k-points, 400 eV cutoff, all bands, 267 eV response cutoff): 4.0 min on 16 vCPUs (AMD EPYC).", "VASP, EXX@r²SCAN energy with its ground state, 2 runs (2 atoms, 32 k-points): 23 to 35 s each on 16 vCPUs (AMD EPYC).", "VASP, RPA@r²SCAN total energy at reduced cutoffs with its ground state, 3 runs (2 atoms, 320 eV cutoff, bands to 148 eV, 101 eV response cutoff): from 91 s (32 k-points) to 3.3 min (6×6×6 k-mesh) on 16 vCPUs, summing to 7.3 min.", "Together these used 3.5 vCPU-hours."]}}